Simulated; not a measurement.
{"film": "amorphous In₂O₃", "defect": "one added H", "method": "Plane-wave PAW DFT in VASP 6.6.1, with the potentials In_d, Ga_d_GW, Zn, O and H, at 450 eV, in a periodic amorphous cell of about 72 metal atoms, made self-consistent at the one k-point (¼, ¼, ¼). Each run begins with a rough one in PBEsol, which in a charged cell gives a BRMIX warning, as it starts from neutral atoms. Every run is a single point at a structure that r²SCAN relaxed in our DFT code, in a cell that a learned potential had quenched. A defect's structure is a minimum from a search about one site. It needn't be the lowest there, nor its charge the stable one. The cell has one defect for about 100 O, and a uniform background cancels any charge. Its O are matched to the perfect film's by the least movement, which also names any vacant site, and a distance from the defect is from the nearest of that site and its H. r²SCAN and LAK are meta-GGAs, and HSE06 is a screened hybrid. A quadrupole coupling, as NMR sees it, is C_Q = eQV_zz/h, where V_zz is the largest principal value in size of the electric field gradient at the nucleus, with the atoms at rest and no spin. η is that tensor's asymmetry, from 0 to 1, and near 1 the sign of C_Q means little. Q is 2.85783 for ²H, −25.58 for ¹⁷O, 772 for ¹¹⁵In, 107 for ⁷¹Ga and 122 for ⁶⁷Zn, in mb (Pyykkö, Mol. Phys. 116, 1328, 2018), the last good to 8%. The cores are frozen, so their polarisation is left out. The atoms described are any H, any hydroxyl's O, the nearest metal to any H on metal and, where electrons are trapped, the nearby metal or pair of metals whose spheres gain most s electrons in r²SCAN. Beside an H, those must also match the metals that hold the electrons in our DFT code. If that leaves no O or no metal, the most changed one is added, which is that within 4 Å whose 1s level the defect moves most, up or down. In, Ga and Zn count as bonded to O within 2.65, 2.35 and 2.5 Å, and to H within 2.45, 2.2 and 2.25, and H to O within 1.3.", "film's_making": "The film is modelled by 7 cubic, periodic and stoichiometric cells of 180 atoms, with no surface and no hydrogen of their own. A learned potential cooled each from a melt, at 30 K/ps from 1,900 to 700 K, at no pressure. Most compositions were cooled more slowly, but those like this one then tend to crystallise. 5 more of this film's cells were dropped for beginning to crystallise. r²SCAN relaxed the cells to zero pressure, though a cube keeps a shear stress of about 1 GPa, and aged them: it put a vacancy (neutral, and +2) or a proton at each O, or a hydride beside each metal atom, relaxed, undid that and relaxed again, and kept any form that was over 0.04 eV lower with no O–O or metal–metal bond. A wider search can still find lower ones. A sputtered or ALD film isn't made so, and its structure may differ.", "known_errors": "Against PySCF's r²SCAN with all electrons in 11 small molecules, the gradients at In, Ga and Zn were on average 10 to 12% too small with the usual potentials, and 2 to 4% with semicore ones, which free the next s and p shells. With either they were about 4% too small at O, and 3% too large at H. In four cells of amorphous InGaZnO₄, semicore potentials raised In's by 10%, Ga's by 9% and Zn's by 4%. No value here is corrected for that. In five defects' cells with the usual potentials, a cutoff of 600 eV or four k-points moved an element's in r²SCAN by under 1% on average. No larger cell was tried, and no second code has repeated a film.", "lab_check": "Against seven measured couplings of Zn, Ga and O in crystalline oxides and hydroxides, r²SCAN's median miss was 20%, which misses our bar of 15%, LAK's 20% and HSE06's 18%. r²SCAN's were 20 to 26% too small at three Ga, 43% at the one Zn, and up to 17% too large at three O. With semicore potentials, which we tried afterwards, its median miss was 18%. We found none at In or H, or in a film.", "series": "Quadrupole couplings: added H atoms in amorphous In₂O₃", "cell": {"name": "cell 7, site 78, from a search of the whole cell", "atoms_with_no_defect": "In72 O108", "side_Å": 13.59, "film's_density_g/cm³": 6.77}, "charge": "−1", "hydrogen_is": "a hydroxyl", "atoms_within_4_Å_of_the_defect_or_described_below,_by_their_numbers_in_this_cell,_xyz_in_Å": "H 180: 0.00 0.00 0.00; O 95: 0.57 0.13 -0.77; O 109: 1.02 0.76 1.87; O 78: -1.92 1.51 -0.06; In 28: 2.57 -0.17 0.27; In 3: -0.40 2.11 -1.60; In 68: -0.55 2.22 1.51; O 127: -2.42 -1.07 0.85; In 44: -2.64 -0.24 -1.16; O 74: -1.39 -2.14 -1.39; In 53: -1.04 -2.67 0.68; In 15: 0.62 -2.04 -2.18; O 114: 2.07 -2.17 -0.59; O 160: 0.57 3.12 -0.11; O 179: 0.36 -2.31 2.29; O 97: -1.55 0.75 -2.86; O 90: 3.29 1.27 -1.13; In 40: 1.36 -0.75 3.37; O 154: -2.10 1.50 2.82; O 88: 2.95 -1.45 2.03; O 107: 0.94 1.84 -3.27; In 63: 0.28 0.01 -3.98", "about_this_form": ["Unlike most, this form came from a search of the whole cell, and its H lies within 3.5 Å of the site.", "Its H is bonded as at charge +1, and metals nearby trap the two further electrons. Except in Ga-rich films with no In, such forms nearly always lie over their site's form at +1 in HSE06, even with the Fermi level at the conduction edge.", "The film doesn't go back once this defect is undone, so its changes include a lasting rearrangement."], "nuclei": [{"nucleus": "²H of atom 180", "is": "a hydroxyl's H", "neighbours_(and_how_many_O_each_metal_has)": "nearest O at 0.967 and 2.26 Å; its O has In at 2.28 Å (7 O), In at 2.35 Å (6 O), In at 2.58 Å (4 O)", "C_Q_MHz": {"r²SCAN": 0.3, "LAK": 0.301, "HSE06": 0.303}, "η": {"r²SCAN": 0.03, "LAK": 0.03, "HSE06": 0.03}}, {"nucleus": "¹⁷O of atom 95", "is": "a hydroxyl's O", "neighbours_(and_how_many_O_each_metal_has)": "In at 2.28 Å (7 O), In at 2.35 Å (6 O), In at 2.58 Å (4 O); H at 0.967 Å", "from_the_defect_Å": 0.97, "in_the_perfect_film": "In at 2.00 Å (4 O), In at 2.06 Å (5 O), In at 2.22 Å (5 O)", "moved_from_there_Å": 3.47, "in_the_perfect_film_in_r²SCAN": {"C_Q_MHz": 5.05, "η": 0.9}, "C_Q_MHz": {"r²SCAN": -6.71, "LAK": -7.12, "HSE06": -6.65}, "η": {"r²SCAN": 0.45, "LAK": 0.4, "HSE06": 0.49}}, {"nucleus": "¹¹⁵In of atom 63", "is": "a metal with a share of the trapped electrons", "neighbours": "O at 2.07, 2.15 and 2.27 Å; nearest metal In at 2.75 Å", "from_the_defect_Å": 3.99, "in_the_perfect_film": "O at 2.02, 2.06, 2.13, 2.18 and 2.38 Å; nearest metal In at 3.18 Å", "moved_from_there_Å": 0.81, "s_electrons_gained_in_r²SCAN": 0.13, "in_the_perfect_film_in_r²SCAN": {"C_Q_MHz": 327, "η": 0.75}, "C_Q_MHz": {"r²SCAN": 332, "LAK": 335, "HSE06": 350}, "η": {"r²SCAN": 0.45, "LAK": 0.49, "HSE06": 0.48}}, {"nucleus": "¹¹⁵In of atom 15", "is": "a metal with a share of the trapped electrons", "neighbours": "O at 2.10, 2.16, 2.16 and 2.58 Å; nearest metal In at 2.75 Å", "from_the_defect_Å": 3.05, "in_the_perfect_film": "O at 2.00, 2.04, 2.10 and 2.12 Å; nearest metal In at 3.37 Å", "moved_from_there_Å": 0.22, "s_electrons_gained_in_r²SCAN": 0.09, "in_the_perfect_film_in_r²SCAN": {"C_Q_MHz": -201, "η": 0.16}, "C_Q_MHz": {"r²SCAN": -267, "LAK": -280, "HSE06": -286}, "η": {"r²SCAN": 0.45, "LAK": 0.42, "HSE06": 0.43}}], "other_atoms_within_4_Å": {"columns": "the atom (and its neighbours), its distance from the defect in Å, C_Q in MHz in the perfect film in r²SCAN, the same here in r²SCAN, LAK and HSE06, and η here in r²SCAN", "rows": ["O 109 (In4) 2.26 2.11 -1.82 -1.67 -1.97 0.90", "O 78 (In4) 2.44 3.71 4.52 4.16 4.83 0.32", "In 28 (7 O, was 6 O) 2.59 199 185 185 193 0.54", "In 3 (6 O, was 5 O) 2.68 -194 -205 -205 -215 0.28", "In 68 (6 O) 2.74 137 -87 -86 -92 0.90", "O 127 (In3) 2.78 1.96 2.34 2.18 2.50 0.61", "In 44 (6 O) 2.89 -238 -251 -248 -265 0.62", "O 74 (In4) 2.91 -2.72 -3.13 -3.00 -3.30 0.63", "In 53 (5 O) 2.94 -155 -153 -150 -164 0.58", "O 114 (In4, was In3) 3.06 2.79 1.39 1.27 1.45 0.60", "O 160 (In3) 3.17 -3.28 4.23 3.87 4.49 0.85", "O 179 (In4) 3.27 -3.09 -3.65 -3.51 -3.82 0.14", "O 97 (In4) 3.34 2.36 2.18 2.09 2.22 0.25", "O 90 (In4) 3.71 -1.83 -1.48 -1.31 -1.63 0.49", "In 40 (6 O) 3.71 144 120 120 126 0.49", "O 154 (In4) 3.82 -1.60 -1.32 -1.19 -1.43 0.79", "O 88 (In4) 3.86 1.74 1.42 1.29 1.51 0.78", "O 107 (In3) 3.87 5.33 4.82 4.45 5.11 0.82"]}, "run_times": ["r²SCAN ground state, with core levels and field gradients, in VASP, 2 runs (180 to 181 atoms): 506 to 695 s each on 16 vCPUs (AMD EPYC, Intel Xeon).", "LAK ground state, with core levels and field gradients, in VASP (181 atoms): 640 s on 16 vCPUs (AMD EPYC).", "HSE06 ground state, with core levels and field gradients, in VASP (181 atoms): 2,500 s on 16 vCPUs (AMD EPYC)."]}